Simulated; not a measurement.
{"formula": "C10H10Br2N2O3", "space_group": "P-1", "property": "electric field gradients and quadrupole couplings", "method": {"name": "r²SCAN+rVV10", "program": "dft", "known_error": "In our tests on 74 crystals, 83 quadrupole couplings of various elements lay typically 10% from the measured ones, and within 25% four times in five, though small ones can be far off."}, "notes": ["The gradients are for atoms at rest. Vzz is the tensor's principal value of largest size. A coupling is the size of eQVzz/h, for the isotope's tabulated quadrupole moment Q (Stone, IAEA, INDC(NDS)-0833, 2021). A site's number counts its element's sites in the structure's order.", "Our tests had no ²H, and no ¹⁴N in a molecule. Where water or a CH₃, NH₃ or NH₄ group turns, a measured coupling is an average, and can be far smaller.", "The remaining notes are on the crystal's structure and ground state.", "In a crystal of molecules, the gap in r²SCAN+rVV10 was typically 35 to 45% narrower than by G₀W₀ in our tests."], "caution": "Some of these results are doubtful; see the notes after them.", "structure": {"cell": {"a": 8.131, "b": 9.21, "c": 9.778, "alpha": 62.08, "beta": 82.56, "gamma": 64.19}, "sites": [["C", "2i", 0.0542, 0.1886, 0.2675], ["C", "2i", 0.1657, 0.7784, 0.8907], ["C", "2i", 0.1788, 0.6119, 0.4232], ["C", "2i", 0.2019, 0.8045, 0.0225], ["C", "2i", 0.2846, 0.4848, 0.2393], ["C", "2i", 0.3185, 0.6801, 0.3734], ["C", "2i", 0.3528, 0.6302, 0.1421], ["C", "2i", 0.3809, 0.758, 0.4336], ["C", "2i", 0.4657, 0.2561, 0.7732], ["C", "2i", 0.4831, 0.2011, 0.6599], ["H", "2i", -0.0228, 0.3302, 0.2423], ["H", "2i", -0.0153, 0.8946, 0.6233], ["H", "2i", 0.0647, 0.4756, 0.3867], ["H", "2i", 0.0772, 0.8457, 0.0784], ["H", "2i", 0.2016, 0.146, 0.2738], ["H", "2i", 0.2162, 0.4691, 0.1614], ["H", "2i", 0.2476, 0.9133, -0.0271], ["H", "2i", 0.3345, 0.7781, 0.5345], ["H", "2i", 0.4019, 0.3544, 0.3035], ["H", "2i", 0.47, 0.576, 0.0845], ["O", "2i", -0.0132, 0.8379, 0.8565], ["O", "2i", 0.0867, 0.6286, 0.5309], ["O", "2i", 0.2849, 0.7112, 0.822], ["N", "2i", 0.1542, 0.5355, 0.3436], ["N", "2i", 0.4141, 0.6704, 0.2485], ["Br", "2i", 0.3059, 0.242, 0.9278], ["Br", "2i", 0.3502, 0.0878, 0.6423]], "relaxed_in": "r²SCAN+rVV10", "starting_structure": "a measured one from the Crystallography Open Database"}, "values": {"sites": {"C1": {"Vzz_1e21_V_per_m2": 5.12, "asymmetry": 0.09}, "C2": {"Vzz_1e21_V_per_m2": -3.54, "asymmetry": 0.98}, "C3": {"Vzz_1e21_V_per_m2": 3.08, "asymmetry": 0.33}, "C4": {"Vzz_1e21_V_per_m2": -0.98, "asymmetry": 0.92}, "C5": {"Vzz_1e21_V_per_m2": 2.65, "asymmetry": 0.44}, "C6": {"Vzz_1e21_V_per_m2": 2.03, "asymmetry": 0.73}, "C7": {"Vzz_1e21_V_per_m2": 3.28, "asymmetry": 0.53}, "C8": {"Vzz_1e21_V_per_m2": 1.58, "asymmetry": 0.58}, "C9": {"Vzz_1e21_V_per_m2": 2.78, "asymmetry": 0.26}, "C10": {"Vzz_1e21_V_per_m2": 2.82, "asymmetry": 0.31}, "H1": {"Vzz_1e21_V_per_m2": 2.74, "asymmetry": 0.09, "isotope": "2H", "quadrupole_coupling_size_MHz": 0.19, "highest_NQR_line_MHz": 0.147}, "H2": {"Vzz_1e21_V_per_m2": 2.81, "asymmetry": 0.09, "isotope": "2H", "quadrupole_coupling_size_MHz": 0.194, "highest_NQR_line_MHz": 0.15}, "H3": {"Vzz_1e21_V_per_m2": 2.66, "asymmetry": 0.23, "isotope": "2H", "quadrupole_coupling_size_MHz": 0.184, "highest_NQR_line_MHz": 0.148}, "H4": {"Vzz_1e21_V_per_m2": 2.74, "asymmetry": 0.04, "isotope": "2H", "quadrupole_coupling_size_MHz": 0.19, "highest_NQR_line_MHz": 0.144}, "H5": {"Vzz_1e21_V_per_m2": 2.78, "asymmetry": 0.09, "isotope": "2H", "quadrupole_coupling_size_MHz": 0.192, "highest_NQR_line_MHz": 0.148}, "H6": {"Vzz_1e21_V_per_m2": 2.71, "asymmetry": 0.05, "isotope": "2H", "quadrupole_coupling_size_MHz": 0.187, "highest_NQR_line_MHz": 0.143}, "H7": {"Vzz_1e21_V_per_m2": 2.66, "asymmetry": 0.03, "isotope": "2H", "quadrupole_coupling_size_MHz": 0.184, "highest_NQR_line_MHz": 0.139}, "H8": {"Vzz_1e21_V_per_m2": 2.92, "asymmetry": 0.05, "isotope": "2H", "quadrupole_coupling_size_MHz": 0.202, "highest_NQR_line_MHz": 0.154}, "H9": {"Vzz_1e21_V_per_m2": 2.65, "asymmetry": 0.04, "isotope": "2H", "quadrupole_coupling_size_MHz": 0.183, "highest_NQR_line_MHz": 0.139}, "H10": {"Vzz_1e21_V_per_m2": 2.64, "asymmetry": 0.06, "isotope": "2H", "quadrupole_coupling_size_MHz": 0.183, "highest_NQR_line_MHz": 0.14}, "O1": {"Vzz_1e21_V_per_m2": 14.9, "asymmetry": 0.33, "isotope": "17O", "quadrupole_coupling_size_MHz": 9.22, "highest_NQR_line_MHz": 2.71}, "O2": {"Vzz_1e21_V_per_m2": -13.3, "asymmetry": 0.59, "isotope": "17O", "quadrupole_coupling_size_MHz": 8.21, "highest_NQR_line_MHz": 2.32}, "O3": {"Vzz_1e21_V_per_m2": -14.9, "asymmetry": 0.03, "isotope": "17O", "quadrupole_coupling_size_MHz": 9.22, "highest_NQR_line_MHz": 2.76}, "N1": {"Vzz_1e21_V_per_m2": -7.63, "asymmetry": 0.47, "isotope": "14N", "quadrupole_coupling_size_MHz": 3.77, "highest_NQR_line_MHz": 3.28}, "N2": {"Vzz_1e21_V_per_m2": -6.33, "asymmetry": 0.18, "isotope": "14N", "quadrupole_coupling_size_MHz": 3.13, "highest_NQR_line_MHz": 2.49}, "Br1": {"Vzz_1e21_V_per_m2": 79.6, "asymmetry": 0.05, "Vzz_axis": "towards a neighbouring C", "isotope": "79Br", "quadrupole_coupling_size_MHz": 594, "highest_NQR_line_MHz": 297}, "Br2": {"Vzz_1e21_V_per_m2": 78.7, "asymmetry": 0.03, "Vzz_axis": "towards a neighbouring C", "isotope": "79Br", "quadrupole_coupling_size_MHz": 588, "highest_NQR_line_MHz": 294}}}, "ground_state": {"method": "r²SCAN+rVV10", "program": "dft", "energy_above_hull_meV_per_atom": 294, "magnetic_order": "none"}, "notes_on_the_results": {"notes": ["By Löwdin's projections, Br1's p orbital along the axis of Vzz holds 1.16 electrons, and the two across it 1.93 each on average; Br2's p orbital along the axis of Vzz holds 1.17 electrons, and the two across it 1.94 each on average. These counts move charge from anions to cations, so they compare only between sites with like neighbours, and to about 0.03 electron. In our tests such counts followed large changes of a gradient, but not always those of about 10%.", "Where the asymmetry is near 1, Vzz's sign and axis say little.", "The remaining notes are on the crystal's structure and ground state.", "The crystal's relaxation moved far from the starting structure.", "Its volume ends 8% smaller than in the measured structure from which it began. The calculation leaves out thermal and zero-point expansion."]}, "run_times": {"this_property": ["r²SCAN+rVV10 single point with electric field gradients (54 atoms, 80 k-points): 46 s on 16 vCPUs (Intel Xeon).", "r²SCAN+rVV10 single point (54 atoms, 80 k-points): 21 s on 16 vCPUs (AMD EPYC).", "Together these used 18 vCPU-minutes."]}}